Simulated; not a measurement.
{"formula": "ScTi3Ga3", "space_group": "P6_3/m", "property": "orbital make-up of the electronic states", "method": {"name": "r²SCAN, with Löwdin's projections of the states", "program": "our DFT code", "known_error": "In our tests on 61 crystals, our DFT code and VASP agreed within 0.05 eV on a centre and 1 point on a share nine times in ten, but another choice of orbitals often changes a share by 10 to 60% of itself, and typically moves a centre by 0.1 eV, or by 0.3 for an early metal's d and 0.7 for a metal's p."}, "notes": ["Our DFT code projects the states on free atoms' orbitals, made orthogonal by Löwdin's method, and our own script averages over energy, so counts and shares are approximate.", "A shell's centre is the mean energy of the middle 80% of its filled states, over all its element's atoms, and its marks are the means around their 10% and 90% points. Its count includes its share of the bonds, so a formally empty shell has one too.", "Energies are from the Fermi level, and states are counted down to −17 eV. A shell may have gaps between its marks, so its centre is a mean and needn't be a level. Weight in a distant band can pull a mark far out, and the centre too.", "Densities of states are of both spins, and are converged to about 5%, except beside narrow peaks and in dips. Those at the Fermi level are averaged over about 0.1 eV, so beside a steep edge they take in its tail.", "The rest of the states lies in shells that aren't named, such as most elements' outer s, or in no orbital, as between the atoms. Most metals' empty p shells aren't projected on, so their neighbours' counts and shares take in part of that weight.", "The d shell of Sc is wide enough to take in part of the neighbours' states, so its weight in the filled states and at the Fermi level can be too high."], "structure": {"cell": {"a": 7.875, "c": 4.385}, "sites": [["Sc", "2c", "1/3", "2/3", 0.25], ["Ti", "6h", -0.0007, 0.2232, 0.25], ["Ga", "6h", 0.4537, 0.3806, 0.25]], "relaxed_in": "r²SCAN", "starting_structure": "a calculated one from the Alexandria database"}, "values": {"filled_shells": {"Sc 3d": {"electrons_per_atom": 2.0, "centre_eV": -1.86, "lower_mark_eV": -6.0, "upper_mark_eV": -0.3}, "Ti 3d": {"electrons_per_atom": 2.9, "centre_eV": -1.37, "lower_mark_eV": -3.6, "upper_mark_eV": -0.3}, "Ga 4s": {"electrons_per_atom": 1.1, "centre_eV": -6.76, "lower_mark_eV": -9.0, "upper_mark_eV": -3.2}, "Ga 4p": {"electrons_per_atom": 2.4, "centre_eV": -2.91, "lower_mark_eV": -6.9, "upper_mark_eV": -0.9}}, "states_at_the_fermi_level_per_eV_per_atom": 0.48, "mean_states_per_eV_per_atom_in_ranges_from_the_fermi_level": {"−1.5 to 0 eV": 0.77, "−0.3 to 0 eV": 0.65, "0 to 0.3 eV": 0.7, "0 to 1.5 eV": 0.83}, "shares_at_the_fermi_level_percent": {"Ti 3d": 68, "Sc 3d": 15, "Ga 4p": 12, "Ga 4s": 1, "the rest": 5}, "states_at_the_fermi_level_per_eV_per_atom_of_its_element": {"Sc 3d": 0.51, "Ti 3d": 0.76, "Ga 4s": 0.01, "Ga 4p": 0.13}}, "ground_state": {"method": "r²SCAN", "program": "our DFT code", "energy_above_hull_meV_per_atom": 112, "magnetic_order": "none"}, "notes_on_the_results": {"notes": ["Within 1.5 eV of the Fermi level the density of states, per eV and atom and averaged over about 0.1 eV, is highest (1.38) at +0.60 eV. It stays above half of that from +0.38 to +0.93 eV. Within 1.5 eV of the Fermi level it is lowest (0.46) at −0.05 eV."]}, "run_times": {"this_property": ["Our DFT code, r²SCAN single point with density of states (14 atoms, 200 k-points, 1,500-point k-mesh for the density of states): 13 s on 16 vCPUs (AMD EPYC)."]}}